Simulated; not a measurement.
{"formula": "Hf3Co2Ir", "space_group": "P4/mmm", "property": "relaxed structure and formation energy", "method": {"name": "r²SCAN", "program": "dft", "known_error": "On magnetic metals in our tests, it missed measured formation enthalpies by 0.08 eV per atom and volumes by 2% on average. Its competing phases and elements may have used any of our builds. Put on one zero, their energies agreed within 0.13 meV per atom in nine of ten, but about one magnetic run in fifty ended in another state."}, "notes": ["A learned potential took the relaxation's first steps, and DFT finished it. No distortion of lower symmetry was looked for, except any that an order of spins or orbitals brings, so the crystal may be unstable against one.", "The values with spin–orbit coupling rest on a further run, with no atom moved and the spins started along c. All the others leave it out.", "The hull is built from a list of measured and predicted phases of these elements, in the same method. Most of those were relaxed by a learned potential and then loosely by DFT, which in a few left the potential's cell as it was.", "In our tests the cohesive energies of 22 transition metals missed by 0.4 eV per atom on average, and a compound carries its elements' errors in proportion.", "The states at the Fermi level are averaged over about 0.1 eV.", "A label such as Hf1 counts that element's sites, in the structure's order.", "The formation energy is relative to hcp Hf, ferromagnetic fcc Co (lower in r²SCAN than its usual form) and fcc Ir.", "Our list of phases has no other structure of this formula, so none was compared.", "r²SCAN puts the magnetic metals Cr, Fe and Co too low in energy beside many of their compounds, so one that has been made can seem unstable, most of all where that element is among its competing phases. In our tests, the formation energies of CoSb, Co₂P, Zr₂Co, HfCo₂, FeGe, FeSi and Cr₃Si lay about 0.1 to 0.2 eV per atom above measured ones, but those of Pt's alloys with Cr or Fe (CrPt₃, FePt, FePt₃ and Fe₃Pt) lay about as far below.", "r²SCAN can give a metal moments that are too large, or that the real one lacks, and can choose the wrong order."], "structure": {"cell": {"a": 3.217, "c": 9.553}, "sites": [["Hf", "1a", 0, 0, 0], ["Hf", "2g", 0, 0, 0.3272], ["Co", "2h", 0.5, 0.5, 0.1666], ["Ir", "1d", 0.5, 0.5, 0.5]], "relaxed_in": "r²SCAN", "before_relaxation": {"source": "a calculated one from the Alexandria database", "space_group": "P4/mmm", "cell": {"a": 3.162, "c": 9.777}, "sites": [["Hf", "1a", 0, 0, 0], ["Hf", "2g", 0, 0, 0.3233], ["Co", "2h", 0.5, 0.5, 0.1636], ["Ir", "1d", 0.5, 0.5, 0.5]]}}, "values": {"formation_energy_eV_per_atom": -0.61, "energy_above_hull_meV_per_atom": 22, "cohesive_energy_eV_per_atom": 6.55, "band_gap_eV": 0.0, "states_at_fermi_level_per_eV_per_atom": 0.52, "unenhanced_sommerfeld_coefficient_mJ_per_K2_per_mol_of_atoms": 1.24, "density_g_per_cm3": 14.2, "volume_Å3_per_atom": 16.48, "magnetic_order": "ferromagnetic", "kind_of_order_is_decided_in_this_method": true, "net_moment_μB_per_formula_unit": 2.58, "formation_energy_with_spin_orbit_eV_per_atom": -0.616, "band_gap_with_spin_orbit_eV": 0.0, "states_at_fermi_level_with_spin_orbit_per_eV_per_atom": 0.53, "dimensions_of_bonding": 3, "is_polar": false, "nearest_neighbours_Å": {"Hf–Co": 2.74, "Hf–Ir": 2.81}, "neighbours": {"Hf1": "8 Co at 2.78 Å and 6 Hf (2 at 3.13 and 4 at 3.22 Å)", "Hf2": "4 Co at 2.74 Å, 4 Ir at 2.81 Å and 6 Hf (1 at 3.13, 4 at 3.22 and 1 at 3.30 Å)", "Co": "8 Hf (4 at 2.74 and 4 at 2.78 Å), 5 Co (1 at 3.18 and 4 at 3.22 Å) and 1 Ir at 3.19 Å", "Ir": "8 Hf at 2.81 Å, 2 Co at 3.19 Å and 4 Ir at 3.22 Å"}, "lowest_mixture_of_other_formulas": [{"formula": "Hf2CoIr", "space_group": "Fm-3m", "share_of_atoms": 0.667, "formation_energy_eV_per_atom": -0.741, "structure_is_from": "the Materials Project"}, {"formula": "HfCo", "space_group": "Pm-3m", "share_of_atoms": 0.333, "formation_energy_eV_per_atom": -0.412, "structure_is_from": "the Materials Project"}], "energy_above_that_mixture_meV_per_atom": 22}, "run_times": {"relaxation_and_ground_state": ["The learned potential PET-OMat, first guess at the structure, which DFT may not use (6 atoms): 11 s on 4 vCPUs (AMD EPYC).", "r²SCAN single point, 16 runs: from 10 s (6 atoms, 432 k-points, light settings) to 61 s (12 atoms, 243 k-points, spin-polarised, light settings) on 4 vCPUs (Intel Xeon), summing to 10 min.", "r²SCAN single point, 7 runs (spin-polarised): from 10 s (12 atoms, 256 k-points, light settings) to 3.0 min (24 atoms, 256 k-points) on 16 vCPUs, summing to 4.6 min.", "r²SCAN relaxation, 5 runs (spin-polarised): from 21 s (6 atoms, 384 k-points, 6 steps) to 82 s (24 atoms, 96 k-points, 9 steps) on 16 vCPUs, summing to 3.1 min.", "r²SCAN single point with band energies (6 atoms, 1,024 k-points, bands at 211 k-points, spin-polarised): 25 s on 16 vCPUs (Intel Xeon).", "r²SCAN single point with density of states (6 atoms, 243 k-points, 1,944-point k-mesh for the density of states, spin-polarised): 30 s on 4 vCPUs (Intel Xeon).", "r²SCAN+SOC single point with density of states (6 atoms, 243 k-points, 1,944-point k-mesh for the density of states): 39 s on 16 vCPUs (Intel Xeon).", "Together these used 3.1 vCPU-hours."]}}